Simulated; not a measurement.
{"title": "Ligand exchange on a hydrogen-ended face, on Ge(111), with one H on each top Ge atom: WF₆ binds at Ge–H and loses F as HF", "sort": "ligand exchange on a hydrogen-ended face", "process": "Steps of this sort occur in a precursor's half-cycle of atomic layer deposition. These molecules and this surface are one of many combinations that were calculated for comparison, and need not be a working process.", "equation": "Ge–H* + WF₆ → Ge–WF₅* + HF", "notation": "A star marks what is bound to the surface.", "surface": "Ge(111), with one H on each top Ge atom", "molecules": ["WF₆, tungsten hexafluoride", "HF, hydrogen fluoride"], "series": [{"series": "on several surfaces: WF₆ binds at X–H and loses F as HF", "what_changes": "the surface", "here": "Ge(111), with one H on each top Ge atom"}], "method": {"slab": "The slab was cut from the bulk crystal, with 3 bilayers and an H-capped back. The lowest bilayer and its H are held. The cell has r²SCAN+rVV10's own lattice constants. For this record DFT relaxed all but the 27 held atoms of the slab's 72 (Ge₅₄H₁₈), in a periodic cell of 12.00 by 12.00 Å at 120° (1.25 nm²) that is 27.5 Å high.", "dft": "Plane-wave PAW DFT in our DFT code, with a cutoff of 570 eV (around which the plane waves fade out), a 2×2 mesh of k-points shifted from Γ by 0.5 and 0.5 of a step, Gaussian smearing of 0.01 eV and a dipole correction. Each gas is one molecule in a box, at the same cutoff. Structures were converged on r²SCAN+rVV10's own forces, to 0.03 eV/Å unless a doubt says otherwise, by our optimiser, in which a learned potential only chooses the next point. Each energy is then a single point with a search for lower electronic states, magnetic ones included. The values in HSE06-D3(BJ), rev-vdW-DF2 and RPBE are such single points on r²SCAN+rVV10's structures, and not those methods' own minima or saddles. RPBE has no dispersion term, so can put a state that dispersion binds, as it does a large adsorbed molecule, far too high.", "search": "Paths were searched with the potential PET-MAD (PET-MAD-S 1.6, learned from r²SCAN without spin), with D3(BJ) added. From 2 choices of reacting atoms it relaxed 215 poses with the bonds half made, tried to climb from 27 of them to saddles, and drove the bonds from 20 other starts, and found 43 paths, repeats included. A second learned potential made 141 further searches for saddles and relaxed 200 poses of the adsorbed gas. 9 of the lowest paths were then tried in DFT. The record gives one that runs downhill from the gas if there is one, and otherwise the lowest, preferring those without side reactions. Each saddle has a negative curvature in DFT, and was followed down on both sides. A lower path, or another reaction altogether, may exist. Any barrier between the gas and the path's start wasn't searched for in DFT.", "clusters": "A value “on a cluster” is the slab's in HSE06-D3(BJ), plus the named method's less HSE06-D3(BJ)'s on H10F6Ge4W, which is cut from each structure around the reacting atoms, with H on its 9 cut bonds. A gas is its own cluster. Those runs are our DFT code's, all-electron and scalar-relativistic, with the functionals in x2c-TZVPPall with added diffuse functions, and with no counterpoise correction. Whatever the cluster leaves out, such as most of a molecule's binding by dispersion, stays the hybrid's. As a test of the cut, the change from r²SCAN+rVV10 to HSE06-D3(BJ) in the barrier differs by 0.03 eV between cluster and slab, or 2% of that value.", "zero_point_terms": "They are harmonic, from the vibrations of 12 atoms at and around the reacting bonds, with all the others held. Each is for r²SCAN+rVV10's own states, and needn't suit a method whose value is between others.", "warnings": "The optimiser's points go through the program's interface for dynamics, which can warn of a trajectory's energy whenever the search jumps to an unrelated structure. A real change of electronic state at a given structure shows against its single point, and is then listed as a doubt."}, "known_errors": ["This sort of step hasn't been checked against measurements. Where 17 of our saddles' energies from the gas were set against experiments, mostly for small molecules on silicon and metals, r²SCAN+rVV10 was off by 0.38 eV on average (70% of their mean size), and too low in 16. On the same structures the error was 0.30 eV (55%) in rev-vdW-DF2, 0.28 eV (51%) in RPBE.", "In 97 random steps of this kind, searched with one potential, a second search with twice the tries found a path more than 0.1 eV lower, or one with no barrier, in 16, where barriers averaged 0.9 eV. Three slower ones hadn't ended, and neither search can find a mechanism that wasn't among its routes.", "On our structures, mostly of non-metals, VASP's single points repeated 133 of r²SCAN+rVV10's barriers to 0.008 eV on average (1% of their mean size), and 159 reaction energies to 0.012 eV (1%). A finer k-mesh moved such values by under 0.01 eV on average (under 1%), and by 0.17 eV at most.", "Energies are electronic ones, extrapolated to no smearing, with no zero-point, thermal or entropy terms and no spin–orbit coupling. They hold for this slab and coverage, and the slab's size wasn't varied for this case."], "reacting_bonds": {"site_and_mechanism": "at a GeH bonded to three Ge, with that group's own hydrogen", "bonds_to_form": ["H67–F74", "W73–Ge49"], "bonds_to_break": ["Ge49–H67"], "bonds_free_to_break_or_stay": ["W73–F74"]}, "outcome": "One saddle was found on the path.", "values": [{"quantity": "barrier", "definition": "The energy of the saddle less that of the adsorbed complex. The path itself starts 0.36 eV above the latter, and no barrier between those two was calculated.", "eV": {"r²SCAN+rVV10": 1.59, "HSE06-D3(BJ)": 1.64, "rev-vdW-DF2": 1.64, "RPBE": 2.14, "ωB97M-V on a cluster": 1.83}, "agreement": "The slab's 3 methods with dispersion span 0.05 eV, or 3% of r²SCAN+rVV10's value.", "zero_point_term_to_add_eV": {"r²SCAN+rVV10": -0.01}}, {"quantity": "saddle's energy from the gas", "definition": "The energy of the saddle less that of the reactants apart. It's negative where the saddle lies below the gas's level.", "eV": {"r²SCAN+rVV10": 1.34, "HSE06-D3(BJ)": 1.34, "rev-vdW-DF2": 1.39, "RPBE": 2.22, "ωB97M-V on a cluster": 1.56}, "agreement": "The slab's 3 methods with dispersion agree on the sign, and span 0.05 eV, or 4% of r²SCAN+rVV10's value. RPBE, without dispersion, has the same sign as r²SCAN+rVV10.", "zero_point_term_to_add_eV": {"r²SCAN+rVV10": -0.05}}, {"quantity": "reverse barrier", "definition": "The energy of the saddle less that of the path's end.", "eV": {"r²SCAN+rVV10": 0.61, "HSE06-D3(BJ)": 0.81, "rev-vdW-DF2": 0.55, "RPBE": 0.54, "ωB97M-V on a cluster": 0.95}, "agreement": "The slab's 3 methods with dispersion span 0.26 eV, or 43% of r²SCAN+rVV10's value.", "zero_point_term_to_add_eV": {"r²SCAN+rVV10": -0.11}}, {"quantity": "largest rise", "definition": "Each method's own largest rise from one state to a later one, between the reactants and the products, among the states that it calculated. In r²SCAN+rVV10 it's from the adsorbed complex to the saddle.", "eV": {"r²SCAN+rVV10": 1.59, "HSE06-D3(BJ)": 1.64, "rev-vdW-DF2": 1.64, "RPBE": 2.22, "ωB97M-V on a cluster": 1.83}, "agreement": "The slab's 3 methods with dispersion span 0.05 eV, or 3% of r²SCAN+rVV10's value.", "zero_point_term_to_add_eV": {"r²SCAN+rVV10": -0.01}}, {"quantity": "adsorption energy", "definition": "The energy of the adsorbed complex less that of the reactants apart. It's negative where the gas binds, before it reacts. Only places near the reacting sites were searched.", "eV": {"r²SCAN+rVV10": -0.25, "HSE06-D3(BJ)": -0.3, "rev-vdW-DF2": -0.24, "RPBE": 0.08, "ωB97M-V on a cluster": -0.27}, "agreement": "The slab's 3 methods with dispersion agree on the sign, and span 0.06 eV, or 24% of r²SCAN+rVV10's value. RPBE, without dispersion, has the opposite sign to r²SCAN+rVV10.", "zero_point_term_to_add_eV": {"r²SCAN+rVV10": -0.03}}, {"quantity": "reaction energy", "definition": "The energy of the products apart less that of the reactants apart. It's negative where the step releases energy. The surface after was relaxed from this path's end, and may not be in its lowest form.", "eV": {"r²SCAN+rVV10": 0.91, "HSE06-D3(BJ)": 0.57, "rev-vdW-DF2": 0.89, "RPBE": 1.42, "ωB97M-V on a cluster": 0.7}, "agreement": "The slab's 3 methods with dispersion agree on the sign, and span 0.34 eV, or 37% of r²SCAN+rVV10's value. RPBE, without dispersion, has the same sign as r²SCAN+rVV10.", "zero_point_term_to_add_eV": {"r²SCAN+rVV10": 0.0}}, {"quantity": "reaction energy before anything leaves", "definition": "The energy of the path's end less that of the reactants apart.", "eV": {"r²SCAN+rVV10": 0.73, "HSE06-D3(BJ)": 0.53, "rev-vdW-DF2": 0.84, "RPBE": 1.68, "ωB97M-V on a cluster": 0.61}, "agreement": "The slab's 3 methods with dispersion agree on the sign, and span 0.31 eV, or 42% of r²SCAN+rVV10's value. RPBE, without dispersion, has the same sign as r²SCAN+rVV10.", "zero_point_term_to_add_eV": {"r²SCAN+rVV10": 0.07}}, {"quantity": "desorption energy of what leaves", "definition": "The energy of the products apart less that of the path's end. It includes the surface's relaxation afterwards, and no barrier to it was searched for.", "eV": {"r²SCAN+rVV10": 0.18, "HSE06-D3(BJ)": 0.04, "rev-vdW-DF2": 0.05, "RPBE": -0.27, "ωB97M-V on a cluster": 0.09}, "agreement": "The slab's 3 methods with dispersion agree on the sign, and span 0.14 eV, or 78% of r²SCAN+rVV10's value. RPBE, without dispersion, has the opposite sign to r²SCAN+rVV10.", "zero_point_term_to_add_eV": {"r²SCAN+rVV10": -0.07}}], "rate_constants": {"about": "log₁₀ of rates in s⁻¹ over one saddle at one site, by harmonic transition-state theory. Each takes its method's energies, and r²SCAN+rVV10's quantum vibrations of the atoms that the zero-point terms cover, with those under 50 cm⁻¹ raised to that. The spread is that of the methods with dispersion. It isn't the whole error, since tunnelling, other paths, anharmonic motion and the other atoms' entropy are left out. None is given where a barrier is too low for the theory, or from a molecule that the method binds by under 3kT. They haven't been checked against measurements, and aren't rates of growth or etching.", "tables": [{"of": "From the gas over the saddle. It's for a free site and an ideal gas at 1 Torr, and holds while adsorbed molecules mostly desorb again. None is given where they would mostly fill the site.", "rates": [{"celsius": 100, "log10_per_second": {"r²SCAN+rVV10": -16.7, "HSE06-D3(BJ)": -16.7, "rev-vdW-DF2": -17.5, "RPBE": -28.6, "ωB97M-V on a cluster": -19.7}, "spread_in_decades": 3.0}, {"celsius": 200, "log10_per_second": {"r²SCAN+rVV10": -12.8, "HSE06-D3(BJ)": -12.8, "rev-vdW-DF2": -13.4, "RPBE": -22.2, "ωB97M-V on a cluster": -15.2}, "spread_in_decades": 2.4}, {"celsius": 300, "log10_per_second": {"r²SCAN+rVV10": -10.2, "HSE06-D3(BJ)": -10.3, "rev-vdW-DF2": -10.8, "RPBE": -18.0, "ωB97M-V on a cluster": -12.2}, "spread_in_decades": 2.0}, {"celsius": 400, "log10_per_second": {"r²SCAN+rVV10": -8.4, "HSE06-D3(BJ)": -8.4, "rev-vdW-DF2": -8.9, "RPBE": -15.0, "ωB97M-V on a cluster": -10.1}, "spread_in_decades": 1.7}]}, {"of": "From the adsorbed complex over the saddle. The molecule can desorb instead, so this doesn't rank gases by how readily they react.", "rates": [{"celsius": 100, "log10_per_second": {"r²SCAN+rVV10": -9.6, "HSE06-D3(BJ)": -10.2, "rev-vdW-DF2": -10.2, "RPBE": null, "ωB97M-V on a cluster": -12.8}, "spread_in_decades": 3.2}, {"celsius": 200, "log10_per_second": {"r²SCAN+rVV10": -5.1, "HSE06-D3(BJ)": -5.7, "rev-vdW-DF2": -5.6, "RPBE": null, "ωB97M-V on a cluster": -7.7}, "spread_in_decades": 2.6}, {"celsius": 300, "log10_per_second": {"r²SCAN+rVV10": -2.2, "HSE06-D3(BJ)": -2.7, "rev-vdW-DF2": -2.7, "RPBE": null, "ωB97M-V on a cluster": -4.3}, "spread_in_decades": 2.1}, {"celsius": 400, "log10_per_second": {"r²SCAN+rVV10": -0.2, "HSE06-D3(BJ)": -0.6, "rev-vdW-DF2": -0.6, "RPBE": null, "ωB97M-V on a cluster": -2.0}, "spread_in_decades": 1.8}]}, {"of": "Backwards from the path's end over the saddle. The molecule can desorb instead, so this doesn't rank gases by how readily they react.", "rates": [{"celsius": 100, "log10_per_second": {"r²SCAN+rVV10": 5.6, "HSE06-D3(BJ)": null, "rev-vdW-DF2": null, "RPBE": null, "ωB97M-V on a cluster": null}}]}]}, "notes": ["A separate search over sites and conformers found no product of this equation alone that lies more than 0.05 eV below this path's.", "HSE06-D3(BJ)'s values, and those on a cluster that build on them, are less sure, since the program warned of the adsorbed complex (gap may close)."], "states": {"about": "All of these are r²SCAN+rVV10's, unless a key names another method. An atom's number is its place in the cell, and a bonded neighbour is any atom within about 1.3 times the sum of the covalent radii, which at a saddle can be a mere contact. Energies count from the surface before the step, with any arriving gas far away. An imaginary wavenumber is from DFT's curvature along a direction that the optimiser's model gave, so its size is a lower limit. Stiff vibrations are the harmonic ones above 1300 cm⁻¹, of the atoms around the reacting bonds alone. Bader's charges are left out where their basins were doubtful, and on a slab with covalent bonds between like atoms, where their signs can mislead. Löwdin's are on another scale, and are too positive by the electrons that their orbitals miss, as their mean shows. A slab's gap and edges are those of the whole thin slab at its k-points, surface states and underside included, so they aren't the material's own. Those points omit Γ, so they can overstate even the slab's gap, and serve only to compare states. Where a molecule has no bound empty level, its LUMO is a state of its box. The dipole is the whole cell's, and is positive where its positive end is on top.", "in_order": [{"state": "the surface before the step", "is": "a minimum", "lengths_Å": {"Ge49–H67": 1.54}, "stiff_vibrations_per_cm": [2039], "bonded_neighbours_Å": {"Ge49": "H67 1.54, Ge43 2.44, Ge42 2.44, Ge40 2.44", "H67": "Ge49 1.54"}, "loewdin_charges_e": {"Ge49": 0.1, "H67": -0.02, "mean of all atoms": 0.03}, "gap_eV": {"r²SCAN+rVV10": 1.48, "HSE06-D3(BJ)": 1.82}, "band_edges_from_the_vacuum_eV": {"r²SCAN+rVV10": {"highest_filled": -4.68, "lowest_empty": -3.2}, "HSE06-D3(BJ)": {"highest_filled": -4.85, "lowest_empty": -3.02}}, "dipole_e_Å": 0.01}, {"state": "the arriving gas", "is": "a molecule of WF₆", "lengths_Å": {"W73–F74": 1.84}, "bonded_neighbours_Å": {"W73": "F79 1.84, F78 1.84, F77 1.84, F74 1.84, F75 1.84, F76 1.84", "F74": "W73 1.84"}, "loewdin_charges_e": {"W73": 2.41, "F74": -0.36, "mean of all atoms": 0.04}, "homo_lumo_gap_eV": {"r²SCAN+rVV10": 5.94, "HSE06-D3(BJ)": 7.39}}, {"state": "the adsorbed complex", "is": "a minimum off the path, the lowest that was found with the gas whole, which may lie at another site", "energy_eV": -0.25, "lengths_Å": {"W73–F74": 1.84, "F75–H67": 2.68, "F79–H67": 2.68}, "stiff_vibrations_per_cm": [2073], "bonded_neighbours_Å": {"H67": "Ge49 1.54", "W73": "F77 1.84, F76 1.84, F74 1.84, F78 1.85, F79 1.85, F75 1.85", "F74": "W73 1.84", "F75": "W73 1.85", "F79": "W73 1.85"}, "loewdin_charges_e": {"H67": -0.02, "W73": 2.38, "F74": -0.37, "F75": -0.38, "F79": -0.38, "mean of all atoms": 0.03}, "gap_eV": {"r²SCAN+rVV10": 0.01, "HSE06-D3(BJ)": 0.02}, "dipole_e_Å": -0.33}, {"state": "the path's start", "is": "a minimum", "energy_eV": 0.1, "lengths_Å": {"H67–F74": 2.23, "W73–Ge49": 3.54, "Ge49–H67": 1.59, "W73–F74": 1.86}, "other_bonds_since_the_reactants": "H67–W73 formed"}, {"state": "the saddle", "is": "a saddle", "energy_eV": 1.34, "lengths_Å": {"H67–F74": 1.17, "W73–Ge49": 3.03, "Ge49–H67": 1.83, "W73–F74": 2.12}, "angles_deg": {"Ge49–H67–F74": 177, "W73–F74–H67": 72, "H67–Ge49–W73": 42, "F74–W73–Ge49": 69}, "imaginary_wavenumber_per_cm": 791, "stiff_vibrations_per_cm": [1370], "bonded_neighbours_Å": {"Ge49": "H67 1.83, Ge40 2.44, Ge43 2.44, Ge42 2.47, W73 3.03", "H67": "F74 1.17, Ge49 1.83, W73 2.09", "W73": "F78 1.84, F79 1.85, F77 1.85, F75 1.85, F76 1.89, F74 2.12, H67 2.09, Ge49 3.03", "F74": "H67 1.17, W73 2.12"}, "loewdin_charges_e": {"Ge49": -0.02, "H67": 0.25, "W73": 2.21, "F74": -0.41, "mean of all atoms": 0.03}, "gap_eV": {"r²SCAN+rVV10": 0.45, "HSE06-D3(BJ)": 0.94}, "dipole_e_Å": -0.39}, {"state": "the path's end", "is": "a minimum", "energy_eV": 0.73, "lengths_Å": {"H67–F74": 0.94, "W73–Ge49": 2.66, "Ge49–H67": 3.59, "W73–F74": 2.74}, "stiff_vibrations_per_cm": [3520], "bonded_neighbours_Å": {"Ge49": "Ge42 2.44, Ge40 2.45, Ge43 2.47, W73 2.66", "H67": "F74 0.94", "W73": "F79 1.85, F78 1.85, F75 1.86, F76 1.86, F77 1.87, Ge49 2.66", "F74": "H67 0.94"}, "loewdin_charges_e": {"Ge49": -0.04, "H67": 0.47, "W73": 2.11, "F74": -0.44, "mean of all atoms": 0.03}, "gap_eV": {"r²SCAN+rVV10": 0.5, "HSE06-D3(BJ)": 1.04}, "dipole_e_Å": -0.38}, {"state": "the surface after the step", "is": "a minimum", "lengths_Å": {"W73–Ge49": 2.63}, "bonded_neighbours_Å": {"Ge49": "Ge42 2.44, Ge40 2.45, Ge43 2.46, W73 2.63", "W73": "F79 1.85, F76 1.86, F75 1.86, F78 1.86, F77 1.88, Ge49 2.63"}, "loewdin_charges_e": {"Ge49": -0.03, "W73": 2.07, "mean of all atoms": 0.03}, "gap_eV": {"r²SCAN+rVV10": 0.38, "HSE06-D3(BJ)": 0.88}, "band_edges_from_the_vacuum_eV": {"r²SCAN+rVV10": {"highest_filled": -5.11, "lowest_empty": -4.73}, "HSE06-D3(BJ)": {"highest_filled": -5.29, "lowest_empty": -4.41}}, "dipole_e_Å": -0.28}, {"state": "the leaving gas", "is": "a molecule of HF", "lengths_Å": {"H67–F74": 0.92}, "stiff_vibrations_per_cm": [4094], "bonded_neighbours_Å": {"H67": "F74 0.92", "F74": "H67 0.92"}, "loewdin_charges_e": {"H67": 0.53, "F74": -0.46, "mean of all atoms": 0.04}, "homo_lumo_gap_eV": {"r²SCAN+rVV10": 9.73, "HSE06-D3(BJ)": 10.74}}]}, "structures": {"about": "Positions in Å of the reacting groups and the atoms that hold them, with the vacuum along +z. The slab is periodic in its plane, so two bonded atoms may be printed a cell apart. The minima and saddles are r²SCAN+rVV10's.", "the path's start": "Ge40 -6.04 8.10 14.06; Ge42 -3.99 4.57 14.03; Ge43 -1.96 8.10 14.07; Ge49 -4.00 6.91 14.65; H67 -4.05 6.81 16.23; W73 -3.98 7.26 18.18; F74 -4.16 5.42 17.97; F75 -3.01 8.25 19.40; F76 -3.84 8.88 17.24; F77 -2.26 6.82 17.61; F78 -5.74 7.48 17.61; F79 -4.85 6.87 19.76", "the saddle": "Ge40 -6.02 8.09 14.08; Ge42 -4.00 4.59 14.04; Ge43 -1.97 8.08 14.09; Ge49 -4.00 6.94 14.81; H67 -4.24 5.95 16.34; W73 -3.91 7.39 17.81; F74 -4.40 5.38 17.34; F75 -3.04 8.62 18.89; F76 -3.95 8.96 16.76; F77 -2.24 6.68 17.48; F78 -5.74 7.56 17.68; F79 -4.23 6.55 19.42", "the path's end": "Ge40 -5.98 8.08 14.09; Ge42 -3.97 4.60 14.08; Ge43 -1.98 8.08 14.08; Ge49 -4.00 6.90 14.89; H67 -5.10 4.23 17.01; W73 -3.54 7.24 17.49; F74 -4.35 4.62 17.43; F75 -2.06 8.25 17.95; F76 -4.08 8.95 16.98; F77 -2.24 6.01 16.96; F78 -5.38 7.09 17.74; F79 -3.49 6.35 19.11"}, "run_times": ["search for the step's paths with the learned potential PET-MAD and D3(BJ) (79 atoms): 2,453 s on 16 vCPUs (AMD EPYC).", "first guesses at the step's saddles with the learned potential PET-MAD and D3(BJ) (79 atoms): 259 s on 16 vCPUs (AMD EPYC).", "searches for saddles and their ends with a learned potential, and not DFT, 3 runs (79 atoms): 28 to 330 s each on one shared H100.", "turning groups about their bonds, with no energies: 2 s on 4 vCPUs (AMD EPYC).", "relaxations with a learned potential, and not DFT, 2 runs (77 to 79 atoms): 24 to 31 s each on one shared H100.", "checks of the proposed structures with the learned potential PET-MAD and D3(BJ), 2 runs (79 atoms): 29 to 127 s each on 8 vCPUs (Intel Xeon).", "r²SCAN+rVV10 relaxation in our DFT code, with the learned potential PET-MAD choosing the steps, 7 runs (72 to 79 atoms): 131 to 516 s each on 16 vCPUs (AMD EPYC, Intel Xeon).", "r²SCAN+rVV10 single point in our DFT code, with a search for lower electronic states, 10 runs (72 to 79 atoms): 212 to 4,300 s each on 16 vCPUs (AMD EPYC, Intel Xeon).", "r²SCAN+rVV10 relaxation of a molecule in our DFT code, with the learned potential PET-MAD choosing the steps, 2 runs (2 to 7 atoms): 12 to 19 s each on 8 vCPUs (AMD EPYC).", "r²SCAN+rVV10 single point of a molecule in our DFT code, with a search for lower electronic states, 2 runs (2 to 7 atoms): 15 to 31 s each on 8 vCPUs (AMD EPYC).", "r²SCAN+rVV10 search for saddles and their ends in our DFT code, with the learned potential PET-MAD choosing the steps (79 atoms): 5,598 s on 16 vCPUs (Intel Xeon).", "search for the lowest product with the learned potential PET-MAD and D3(BJ) (79 atoms): 130 s on 16 vCPUs (AMD EPYC).", "rev-vdW-DF2 single point of a molecule in our DFT code, with a search for lower electronic states, 2 runs (2 to 7 atoms): 14 to 19 s each on 8 vCPUs (AMD EPYC, Intel Xeon).", "RPBE single point of a molecule in our DFT code, with a search for lower electronic states, 2 runs (2 to 7 atoms): 9 to 11 s each on 8 vCPUs (AMD EPYC, Intel Xeon).", "HSE06-D3(BJ) single point of a molecule in our DFT code, with a search for lower electronic states (7 atoms): 12 s on one H200.", "HSE06-D3(BJ) single point of a molecule in our DFT code, with a search for lower electronic states (2 atoms): 23 s on 8 vCPUs (Intel Xeon).", "rev-vdW-DF2 single point in our DFT code, with a search for lower electronic states (72 atoms): 69 s on 16 vCPUs (AMD EPYC).", "RPBE single point in our DFT code, with a search for lower electronic states (72 atoms): 136 s on 16 vCPUs (Intel Xeon).", "HSE06-D3(BJ) single point in our DFT code, with a search for lower electronic states (72 atoms): 22 s on one H100.", "rev-vdW-DF2 single points on 4 structures in our DFT code, with a search for lower electronic states (79 atoms): 1,136 s on 16 vCPUs (AMD EPYC).", "RPBE single points on 4 structures in our DFT code, with a search for lower electronic states (79 atoms): 1,974 s on 16 vCPUs (Intel Xeon).", "HSE06-D3(BJ) single points on 4 structures in our DFT code, with a search for lower electronic states (79 atoms): 206 s on one H100.", "r²SCAN+rVV10 force constants by finite differences in our DFT code, 5 runs (72 to 79 atoms): 456 to 1,910 s each on 16 vCPUs (AMD EPYC, Intel Xeon 6975P-C).", "r²SCAN+rVV10 force constants by finite differences in our DFT code, 2 runs (2 to 7 atoms): 61 to 131 s each on 8 vCPUs (AMD EPYC, Intel Xeon).", "single points of a molecule or a capped cluster in HSE06-D3(BJ), ωB97M-V, r²SCAN+rVV10, in a triple-zeta basis, in our DFT code, 7 runs (2 to 21 atoms): 5 to 82 s each on 8 vCPUs (AMD EPYC 9755, Intel Xeon)."]}